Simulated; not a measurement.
{"formula": "TaO2", "space_group": "I4_1/a", "property": "band gap under pressure", "method": {"name": "r²SCAN, from cells of slightly less and more volume with the shape and atoms relaxed, at 0 K", "program": "dft", "known_error": "In our tests of r²SCAN on nine mostly stiff crystals without moments, the gap's dE/d ln V was on average 1.0 eV from the measured one and its dE/dP 7 meV per GPa, though a soft crystal's error per GPa can be many times that."}, "notes": ["The slopes leave out spin–orbit coupling, which can change them."], "caution": "Some of these results are doubtful; see the notes after them.", "values": {"gap_slope_with_pressure_meV_per_GPa": 3.2, "gap_slope_with_log_volume_eV": -0.83, "least_direct_gap_slope_with_log_volume_eV": -0.28, "hydrostatic_bulk_modulus_GPa": 264}, "structure": {"origin_choice": 2, "cell": {"a": 13.748, "c": 5.946}, "sites": [["Ta", "16f", 0.1152, 0.1244, 0.4745], ["Ta", "16f", 0.1252, 0.3834, 0.2236], ["O", "16f", 0.0121, 0.3742, 0.9901], ["O", "16f", 0.0263, 0.3756, 0.503], ["O", "16f", 0.1249, 0.0246, 0.7488], ["O", "16f", 0.125, 0.012, 0.2574]], "relaxed_in": "r²SCAN", "starting_structure": "a calculated one from the Open Quantum Materials Database"}, "ground_state": {"method": "r²SCAN", "program": "dft", "energy_above_hull_meV_per_atom": 44, "band_gap_eV": 0.69, "band_gap_with_spin_orbit_eV": 0.67, "magnetic_order": "none"}, "notes_on_the_results": {"notes": ["With 2% less and more volume (steps of 0.02 in ln V), and the shape and atoms relaxed, the pressure changes by +5.50 and −5.05 GPa, which is a bulk modulus of 264 GPa. Each 1% of volume changes a by 0.37% and c by 0.25%.", "The r²SCAN gap changes by +20 meV when squeezed and by −14 meV when stretched, so dE/d ln V is −0.83 eV and dE/dP is 3.2 meV per GPa.", "The least direct gap changes by +8 meV when squeezed and by −3 meV when stretched, so its dE/d ln V is −0.28 eV and its dE/dP is 1.0 meV per GPa. The two sides differ, so that slope is rough.", "A slope of under 1 eV in the volume is within the method's error, so even its sign is unsure.", "The remaining notes are on the crystal's structure and ground state.", "At its size, the gap in r²SCAN is typically 20 to 40% too narrow, by our tests, and can be under half the real one."]}, "run_times": {"this_property": ["r²SCAN relaxation in a fixed cell, 5 runs (48 atoms, 81 k-points): from 40 s (5 steps) to 67 s (8 steps) on 16 vCPUs (AMD EPYC), summing to 4.1 min.", "r²SCAN single point with band energies, 3 runs (48 atoms, 48 k-points, bands at 39 k-points): 24 to 30 s each on 16 vCPUs (AMD EPYC), summing to 79 s.", "Together these used 86 vCPU-minutes."]}}